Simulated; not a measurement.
{"material": "Ga on diamond(110)", "family": "contacts to diamond", "design": {"semiconductor": "diamond", "face": "(110)", "contact": "Ga", "termination": null}, "name": "Ga on diamond(110)", "semiconductor": "diamond", "semiconductor_face": "(110)", "contact": "Ga", "contact_structure": "α-gallium", "contact_space_group": "Cmce", "spin": "none, so any magnetic order is left out", "terminating_element": null, "segregated_element": null, "method": "Periodic cells of alternating semiconductor and contact, each with two interfaces and its own orientation of the contact, which takes the strain. The learned potential PET-MAD chose each cell's endings and arrangement. Our DFT code then relaxed all but the semiconductor's middle in r²SCAN (PAW, 480 eV). That build's own runs of the bulk crystals set its energies and levels against tables of the crystals' lattices, energies of formation and HSE06 band edges. Those tables and the comparison with measurements were made beforehand, with older builds of our DFT code. The potential searched cell 1 twice, on slabs with 6 and with 12 Å of the contact, and the first structure was kept unless the second was over 0.02 J/m² lower by that potential. A barrier joins r²SCAN's Fermi level to the bulk's HSE06 band edges through the electrostatic potential in that middle, with spin–orbit coupling in the valence edge. It and the interface energy are means of the cell's two interfaces. The interface energy is against the bulk semiconductor and the strained contact, whose strain energy is the learned potential's, at the chemical potentials given, which are in the middle of any range that is left free, and against the pure element for any added atoms. That with no reservoir has each cell at the potentials that favour it least, of those that the two crystals allow. A relaxation has settled once its forces are under 0.12 eV/Å and the next step promises under 0.03 eV, or once they are under 0.35 eV/Å and two steps have gained under 0.03 eV.", "check_against_measurements": {"summary": "This method failed its comparison with measurements on such contacts. Against published hole barriers of 38 contacts on bare or terminated diamond, it was 0.62 eV off (root mean square), and 0.31 eV too high on average. The difference between two contacts or terminations was 0.66 eV off, which ties with the 0.67 eV of predicting none. Compounds and interface energies are unchecked. That comparison came before terminated faces were made to keep their order, and a rerun of most of those cases was no better. The calculated gap is 5.30 eV, against a measured 5.47 (as quoted by Baumann and Nemanich, Journal of Applied Physics 83, 2072, 1998). So these values are this method's, and aren't known to be a real contact's.", "properties": {}}, "notes": ["every interface is clean and at 0 K; the search lets the outer 3 to 4 Å of each crystal mix, which for a reactive metal can take up most or all of the contact, as that may be only 11 Å thick", "the search is short and can miss the lowest arrangement, and the barriers have no image lowering or band bending", "the k-mesh is shifted to leave out the zone's centre, so states at a band's very edge aren't sampled; a negative barrier means that the Fermi level lies in the band, and its size is rough", "VASP supplied the band edges' small steps from the k-mesh to the true extrema, and the spin–orbit shift"], "caution": "Some of these results are doubtful; see the notes after them.", "electron_barrier_eV": 4.19, "hole_barrier_eV": 1.11, "hse06_band_gap_eV": 5.3, "interface_energy_J_per_m2": 3.51, "interface_energy_with_no_reservoir_J_per_m2": 3.51, "values_are": "means over the cells", "cells_without_a_result": 0, "barrier_standard_error_eV": 0.07, "barrier_standard_error_is": "from the 0.14 eV by which such a contact's cells usually scatter", "chemical_potentials_against_the_elements_eV": {"C": 0.0, "Ga": 0.0}, "cells": [{"contact_face": "(111)", "contact_strains_percent": [3.9, -1.1], "area_angstrom2": 53.8, "formula": "C156Ga34", "electron_barrier_eV": 4.18, "hole_barrier_eV": 1.12, "interface_energy_J_per_m2": 3.47, "rough_electron_barriers_at_the_semiconductors_upper_and_lower_faces_from_the_field_in_its_middle_eV": [4.13, 4.23], "k_mesh": [6, 2, 1], "largest_force_eV_per_angstrom": 0.313, "relaxation_settled": true, "thickest_mixed_layer_angstrom": 0.0, "contact_atoms": 34, "contact_atoms_over_3.6_angstrom_from_the_semiconductors": 24, "structure_from_the_learned_potential": {"lattice_angstrom": [[-2.518, 3.561, 0.0], [-10.071, -7.121, 0.0], [2.05, 0.705, 29.082]], "species": ["Ga", "Ga", "Ga", "Ga", "Ga", "Ga", "Ga", "Ga", "Ga", "Ga", "Ga", "C", "C", "C", "C", "C", "C", "C", "C", "C", "C", "C", "C", "C", "C", "C", "C", "C", "C", "C", "C", "C", "C", "C", "C", "C", "C", "C", "C", "C", "C", "C", "C", "C", "C", "C", "C", "C", "C", "C", "C", "C", "C", "C", "C", "C", "C", "C", "C", "C", "C", "C", "C", "C", "C", "C", "C", "C", "C", "C", "C", "C", "C", "C", "C", "C", "C", "C", "C", "C", "C", "C", "C", "C", "C", "C", "C", "C", "C", "C", "C", "C", "C", "C", "C", "C", "C", "C", "C", "C", "C", "C", "C", "C", "C", "C", "C", "C", "C", "C", "C", "C", "C", "C", "C", "C", "C", "C", "C", "C", "C", "C", "C", "C", "C", "C", "C", "C", "C", "C", "C", "C", "C", "C", "C", "C", "C", "C", "C", "C", "C", "C", "C", "C", "C", "C", "C", "C", "C", "C", "C", "C", "C", "C", "C", "C", "C", "C", "C", "C", "C", "C", "C", "C", "C", "C", "C", "Ga", "Ga", "Ga", "Ga", "Ga", "Ga", "Ga", "Ga", "Ga", "Ga", "Ga", "Ga", "Ga", "Ga", "Ga", "Ga", "Ga", "Ga", "Ga", "Ga", "Ga", "Ga", "Ga"], "cartesian_positions_angstrom": [[-7.55, -0.634, -10.807], [-0.692, 0.687, -10.7], [-7.496, -3.126, -10.586], [-3.21, 1.664, -10.597], [-3.316, -2.339, -10.66], [-10.133, -3.929, -10.436], [-6.023, -3.284, -8.368], [-2.345, 0.644, -8.321], [-11.784, -3.194, -8.356], [-8.871, -3.3, -8.279], [-5.25, 0.621, -8.329], [-6.297, -1.756, -6.982], [-7.583, -0.938, -6.957], [-5.026, -0.914, -6.976], [-8.837, -1.792, -6.921], [-7.574, -4.507, -6.912], [-3.748, -1.727, -6.942], [-8.825, -5.35, -6.903], [-2.498, -0.877, -6.926], [-3.761, 1.836, -6.917], [-2.506, 2.672, -6.899], [-1.273, 1.811, -6.904], [-10.07, -4.508, -6.886], [-6.3, -2.674, -5.699], [-7.556, 0.001, -5.707], [-7.562, -3.564, -5.678], [-6.294, 0.894, -5.698], [-5.036, 0.004, -5.694], [-3.774, 0.891, -5.678], [-8.823, -2.688, -5.658], [-10.076, -3.568, -5.659], [-11.329, -2.687, -5.639], [-1.252, 0.888, -5.659], [-10.072, -7.108, -5.647], [-2.507, 0.02, -5.659], [-6.297, -1.782, -4.423], [-7.553, -0.887, -4.42], [-5.041, -0.886, -4.422], [-8.809, -1.786, -4.411], [-3.782, -1.777, -4.413], [-7.549, -4.454, -4.403], [-8.811, -5.34, -4.394], [-3.777, 1.782, -4.406], [-2.518, -0.889, -4.407], [-2.517, 2.669, -4.399], [-10.074, -4.455, -4.397], [-11.33, -5.344, -4.4], [-2.518, 0.0, -3.147], [-3.777, -2.67, -3.147], [-0.0, 0.0, -3.147], [-3.777, 0.89, -3.147], [-10.071, -3.561, -3.147], [-1.259, 0.89, -3.147], [-7.553, -3.561, -3.147], [-8.812, -6.231, -3.147], [-5.036, -3.561, -3.147], [-8.812, -2.67, -3.147], [-5.036, 0.0, -3.147], [-6.294, -2.67, -3.147], [-1.259, 1.78, -1.888], [-2.518, -0.89, -1.888], [-8.812, -5.341, -1.888], [-2.518, 2.67, -1.888], [-8.812, -1.78, -1.888], [-10.071, -4.451, -1.888], [-6.294, -1.78, -1.888], [-7.553, -4.451, -1.888], [-3.777, -1.78, -1.888], [-7.553, -0.89, -1.888], [-3.777, 1.78, -1.888], [-5.036, -0.89, -1.888], [-10.071, -3.561, -0.629], [-1.259, 0.89, -0.629], [-7.553, -3.561, -0.629], [-8.812, -6.231, -0.629], [-5.036, -3.561, -0.629], [-8.812, -2.67, -0.629], [-5.036, 0.0, -0.629], [-6.294, -2.67, -0.629], [-2.518, 0.0, -0.629], [-3.777, -2.67, -0.629], [-0.0, 0.0, -0.629], [-3.777, 0.89, -0.629], [-8.812, -1.78, 0.629], [-10.071, -4.451, 0.629], [-6.294, -1.78, 0.629], [-7.553, -4.451, 0.629], [-3.777, -1.78, 0.629], [-7.553, -0.89, 0.629], [-3.777, 1.78, 0.629], [-5.036, -0.89, 0.629], [-11.33, -5.341, 0.629], [-2.518, -0.89, 0.629], [-8.812, -5.341, 0.629], [-2.518, 2.67, 0.629], [-5.036, -3.561, 1.888], [-8.812, -2.67, 1.888], [-5.036, 0.0, 1.888], [-6.294, -2.67, 1.888], [-2.518, 0.0, 1.888], [-3.777, -2.67, 1.888], [-0.0, 0.0, 1.888], [-3.777, 0.89, 1.888], [-10.071, -3.561, 1.888], [-1.259, 0.89, 1.888], [-7.553, -3.561, 1.888], [-11.33, -2.67, 1.888], [-3.777, -1.78, 3.147], [-7.553, -0.89, 3.147], [-3.777, 1.78, 3.147], [-5.036, -0.89, 3.147], [-1.259, 1.78, 3.147], [-2.518, -0.89, 3.147], [-8.812, -5.341, 3.147], [-2.518, 2.67, 3.147], [-8.812, -1.78, 3.147], [-10.071, -4.451, 3.147], [-6.294, -1.78, 3.147], [-7.553, -4.451, 3.147], [-5.045, 0.006, 4.396], [-6.302, 0.895, 4.408], [-2.516, 0.01, 4.391], [-3.781, 0.889, 4.398], [-7.548, -3.558, 4.409], [-6.29, -2.668, 4.412], [-10.067, -7.118, 4.403], [-1.254, 0.893, 4.403], [-7.553, -0.003, 4.41], [-8.808, -2.671, 4.41], [-11.327, -2.668, 4.41], [-10.068, -3.557, 4.41], [-3.766, -1.774, 5.664], [-5.028, -0.888, 5.651], [-3.779, 1.783, 5.647], [-2.525, 2.676, 5.661], [-2.514, -0.878, 5.645], [-6.288, -1.775, 5.672], [-7.55, -4.441, 5.678], [-7.551, -0.891, 5.675], [-11.333, -5.33, 5.657], [-8.815, -1.778, 5.673], [-8.808, -5.337, 5.673], [-10.068, -4.449, 5.672], [-3.772, 0.886, 6.896], [-5.024, 0.009, 6.902], [-3.763, -2.668, 6.927], [-5.025, -3.549, 6.937], [-2.52, 0.014, 6.904], [-1.264, 0.884, 6.906], [-6.286, -2.663, 6.95], [-7.549, -3.556, 6.955], [-2.525, 3.565, 6.931], [-11.337, -2.675, 6.939], [-8.809, -2.663, 6.95], [-10.072, -3.556, 6.947], [-3.789, 1.789, 8.132], [-3.758, -1.729, 8.17], [-5.015, -0.883, 8.171], [-2.497, -0.9, 8.149], [-7.541, -0.891, 8.21], [-6.272, -1.727, 8.202], [-2.534, 2.617, 8.168], [-1.281, 1.782, 8.171], [-7.565, -4.489, 8.206], [-8.801, -1.742, 8.22], [-10.102, -4.492, 8.194], [-8.832, -5.33, 8.211], [-8.191, -3.132, 9.604], [-5.13, -2.903, 9.59], [-4.767, 0.614, 9.551], [-1.472, 0.26, 9.577], [-11.226, -3.296, 9.618], [-4.444, 1.62, 11.771], [-8.177, -3.557, 11.982], [-10.799, -4.152, 11.992], [-4.671, -2.454, 12.013], [-0.672, 0.411, 12.074], [-7.033, -1.306, 12.622], [-3.447, -0.269, 13.0], [-9.744, -1.901, 13.166], [-11.483, -3.518, 14.501], [-5.259, -1.639, 14.566], [-1.518, -0.448, 14.73], [-7.926, -2.186, 15.064], [-4.103, 0.666, 15.483], [-7.979, -4.676, 15.628], [-6.729, 0.165, 15.946], [-10.486, -5.345, 15.941], [-2.216, 0.262, 17.193], [-8.59, -1.142, 17.395]]}, "structure_relaxed_in_r2scan": {"lattice_angstrom": [[-2.518, 3.561, 0.0], [-10.071, -7.121, 0.0], [2.031, 0.758, 29.197]], "species": ["Ga", "Ga", "Ga", "Ga", "Ga", "Ga", "Ga", "Ga", "Ga", "Ga", "Ga", "C", "C", "C", "C", "C", "C", "C", "C", "C", "C", "C", "C", "C", "C", "C", "C", "C", "C", "C", "C", "C", "C", "C", "C", "C", "C", "C", "C", "C", "C", "C", "C", "C", "C", "C", "C", "C", "C", "C", "C", "C", "C", "C", "C", "C", "C", "C", "C", "C", "C", "C", "C", "C", "C", "C", "C", "C", "C", "C", "C", "C", "C", "C", "C", "C", "C", "C", "C", "C", "C", "C", "C", "C", "C", "C", "C", "C", "C", "C", "C", "C", "C", "C", "C", "C", "C", "C", "C", "C", "C", "C", "C", "C", "C", "C", "C", "C", "C", "C", "C", "C", "C", "C", "C", "C", "C", "C", "C", "C", "C", "C", "C", "C", "C", "C", "C", "C", "C", "C", "C", "C", "C", "C", "C", "C", "C", "C", "C", "C", "C", "C", "C", "C", "C", "C", "C", "C", "C", "C", "C", "C", "C", "C", "C", "C", "C", "C", "C", "C", "C", "C", "C", "C", "C", "C", "C", "Ga", "Ga", "Ga", "Ga", "Ga", "Ga", "Ga", "Ga", "Ga", "Ga", "Ga", "Ga", "Ga", "Ga", "Ga", "Ga", "Ga", "Ga", "Ga", "Ga", "Ga", "Ga", "Ga"], "cartesian_positions_angstrom": [[-7.577, -0.82, -10.754], [-0.817, 0.615, -10.621], [-7.414, -3.281, -10.559], [-3.247, 1.639, -10.669], [-3.318, -2.504, -10.761], [-9.983, -4.034, -10.469], [-6.09, -3.299, -8.339], [-2.542, 0.644, -8.329], [-12.176, -3.018, -8.336], [-8.952, -3.311, -8.27], [-5.599, 0.496, -8.36], [-6.3, -1.768, -6.964], [-7.576, -0.948, -6.944], [-5.038, -0.925, -6.967], [-8.828, -1.793, -6.904], [-7.572, -4.516, -6.907], [-3.755, -1.731, -6.951], [-8.829, -5.345, -6.883], [-2.488, -0.903, -6.932], [-3.737, 1.837, -6.931], [-2.49, 2.666, -6.885], [-1.248, 1.832, -6.895], [-10.057, -4.493, -6.859], [-6.304, -2.676, -5.687], [-7.556, 0.005, -5.7], [-7.558, -3.568, -5.673], [-6.292, 0.89, -5.697], [-5.035, 0.002, -5.699], [-3.772, 0.887, -5.695], [-8.814, -2.688, -5.646], [-10.068, -3.554, -5.644], [-11.322, -2.689, -5.647], [-1.251, 0.887, -5.665], [-10.066, -7.103, -5.647], [-2.507, 0.013, -5.676], [-6.295, -1.779, -4.417], [-7.551, -0.886, -4.417], [-5.033, -0.89, -4.42], [-8.805, -1.781, -4.405], [-3.778, -1.782, -4.42], [-7.546, -4.456, -4.401], [-8.802, -5.345, -4.397], [-3.778, 1.781, -4.412], [-2.52, -0.892, -4.413], [-2.519, 2.666, -4.402], [-10.063, -4.464, -4.392], [-11.329, -5.336, -4.402], [-2.518, 0.0, -3.147], [-3.777, -2.67, -3.147], [0.0, 0.0, -3.147], [-3.777, 0.89, -3.147], [-10.071, -3.561, -3.147], [-1.259, 0.89, -3.147], [-7.553, -3.561, -3.147], [-8.812, -6.231, -3.147], [-5.036, -3.561, -3.147], [-8.812, -2.67, -3.147], [-5.036, 0.0, -3.147], [-6.294, -2.67, -3.147], [-1.259, 1.78, -1.888], [-2.518, -0.89, -1.888], [-8.812, -5.341, -1.888], [-2.518, 2.67, -1.888], [-8.812, -1.78, -1.888], [-10.071, -4.451, -1.888], [-6.294, -1.78, -1.888], [-7.553, -4.451, -1.888], [-3.777, -1.78, -1.888], [-7.553, -0.89, -1.888], [-3.777, 1.78, -1.888], [-5.036, -0.89, -1.888], [-10.071, -3.561, -0.629], [-1.259, 0.89, -0.629], [-7.553, -3.561, -0.629], [-8.812, -6.231, -0.629], [-5.036, -3.561, -0.629], [-8.812, -2.67, -0.629], [-5.036, 0.0, -0.629], [-6.294, -2.67, -0.629], [-2.518, 0.0, -0.629], [-3.777, -2.67, -0.629], [0.0, 0.0, -0.629], [-3.777, 0.89, -0.629], [-8.812, -1.78, 0.629], [-10.071, -4.451, 0.629], [-6.294, -1.78, 0.629], [-7.553, -4.451, 0.629], [-3.777, -1.78, 0.629], [-7.553, -0.89, 0.629], [-3.777, 1.78, 0.629], [-5.036, -0.89, 0.629], [-11.33, -5.341, 0.629], [-2.518, -0.89, 0.629], [-8.812, -5.341, 0.629], [-2.518, 2.67, 0.629], [-5.036, -3.561, 1.888], [-8.812, -2.67, 1.888], [-5.036, 0.0, 1.888], [-6.294, -2.67, 1.888], [-2.518, 0.0, 1.888], [-3.777, -2.67, 1.888], [0.0, 0.0, 1.888], [-3.777, 0.89, 1.888], [-10.071, -3.561, 1.888], [-1.259, 0.89, 1.888], [-7.553, -3.561, 1.888], [-11.33, -2.67, 1.888], [-3.777, -1.78, 3.147], [-7.553, -0.89, 3.147], [-3.777, 1.78, 3.147], [-5.036, -0.89, 3.147], [-1.259, 1.78, 3.147], [-2.518, -0.89, 3.147], [-8.812, -5.341, 3.147], [-2.518, 2.67, 3.147], [-8.812, -1.78, 3.147], [-10.071, -4.451, 3.147], [-6.294, -1.78, 3.147], [-7.553, -4.451, 3.147], [-5.032, -0.0, 4.4], [-6.295, 0.884, 4.408], [-2.519, 0.0, 4.396], [-3.774, 0.888, 4.396], [-7.555, -3.561, 4.413], [-6.296, -2.678, 4.407], [-10.066, -7.118, 4.413], [-1.259, 0.885, 4.4], [-7.555, -0.002, 4.404], [-8.812, -2.672, 4.412], [-11.327, -2.668, 4.409], [-10.07, -3.557, 4.412], [-3.78, -1.776, 5.657], [-5.042, -0.895, 5.656], [-3.776, 1.786, 5.644], [-2.516, 2.662, 5.668], [-2.523, -0.898, 5.643], [-6.299, -1.782, 5.667], [-7.552, -4.45, 5.682], [-7.553, -0.888, 5.675], [-11.329, -5.343, 5.662], [-8.814, -1.779, 5.679], [-8.812, -5.344, 5.684], [-10.072, -4.453, 5.677], [-3.776, 0.874, 6.891], [-5.036, 0.017, 6.894], [-3.775, -2.666, 6.924], [-5.034, -3.54, 6.935], [-2.525, 0.005, 6.898], [-1.264, 0.864, 6.912], [-6.3, -2.666, 6.949], [-7.558, -3.553, 6.948], [-2.525, 3.553, 6.94], [-11.342, -2.685, 6.954], [-8.816, -2.67, 6.957], [-10.076, -3.56, 6.962], [-3.796, 1.79, 8.111], [-3.768, -1.722, 8.157], [-5.018, -0.876, 8.154], [-2.503, -0.913, 8.128], [-7.547, -0.887, 8.198], [-6.279, -1.708, 8.184], [-2.535, 2.589, 8.171], [-1.283, 1.765, 8.166], [-7.568, -4.484, 8.204], [-8.802, -1.728, 8.211], [-10.112, -4.518, 8.199], [-8.829, -5.325, 8.217], [-8.032, -3.063, 9.588], [-5.126, -2.888, 9.586], [-4.79, 0.623, 9.54], [-1.46, 0.216, 9.574], [-11.136, -3.285, 9.609], [-4.514, 1.681, 11.736], [-8.124, -3.527, 11.962], [-10.762, -4.108, 11.987], [-4.732, -2.414, 12.008], [-0.61, 0.478, 12.124], [-7.014, -1.222, 12.726], [-3.442, -0.184, 12.989], [-9.706, -1.905, 13.17], [-11.536, -3.552, 14.492], [-5.222, -1.66, 14.642], [-1.557, -0.457, 14.822], [-7.942, -2.159, 15.181], [-4.056, 0.662, 15.471], [-7.978, -4.667, 15.522], [-6.691, 0.162, 16.014], [-10.469, -5.324, 15.987], [-2.188, 0.226, 17.265], [-8.684, -1.213, 17.488]]}}, {"contact_face": "(021)", "contact_strains_percent": [4.4, -2.4], "area_angstrom2": 53.8, "formula": "C156Ga36", "electron_barrier_eV": 4.24, "hole_barrier_eV": 1.05, "interface_energy_J_per_m2": 3.53, "rough_electron_barriers_at_the_semiconductors_upper_and_lower_faces_from_the_field_in_its_middle_eV": [4.17, 4.31], "k_mesh": [6, 2, 1], "largest_force_eV_per_angstrom": 0.294, "relaxation_settled": true, "thickest_mixed_layer_angstrom": 0.0, "contact_atoms": 36, "contact_atoms_over_3.6_angstrom_from_the_semiconductors": 25, "structure_from_the_learned_potential": {"lattice_angstrom": [[2.518, 3.561, 0.0], [-10.071, 7.121, 0.0], [-2.988, -0.186, 29.842]], "species": ["Ga", "Ga", "Ga", "Ga", "Ga", "Ga", "Ga", "Ga", "Ga", "C", "C", "C", "C", "C", "C", "C", "C", "C", "C", "C", "C", "C", "C", "C", "C", "C", "C", "C", "C", "C", "C", "C", "C", "C", "C", "C", "C", "C", "C", "C", "C", "C", "C", "C", "C", "C", "C", "C", "C", "C", "C", "C", "C", "C", "C", "C", "C", "C", "C", "C", "C", "C", "C", "C", "C", "C", "C", "C", "C", "C", "C", "C", "C", "C", "C", "C", "C", "C", "C", "C", "C", "C", "C", "C", "C", "C", "C", "C", "C", "C", "C", "C", "C", "C", "C", "C", "C", "C", "C", "C", "C", "C", "C", "C", "C", "C", "C", "C", "C", "C", "C", "C", "C", "C", "C", "C", "C", "C", "C", "C", "C", "C", "C", "C", "C", "C", "C", "C", "C", "C", "C", "C", "C", "C", "C", "C", "C", "C", "C", "C", "C", "C", "C", "C", "C", "C", "C", "C", "C", "C", "C", "C", "C", "C", "C", "C", "C", "C", "C", "C", "C", "C", "C", "C", "C", "Ga", "Ga", "Ga", "Ga", "Ga", "Ga", "Ga", "Ga", "Ga", "Ga", "Ga", "Ga", "Ga", "Ga", "Ga", "Ga", "Ga", "Ga", "Ga", "Ga", "Ga", "Ga", "Ga", "Ga", "Ga", "Ga", "Ga"], "cartesian_positions_angstrom": [[-4.295, 7.858, -10.785], [-0.629, 3.106, -10.628], [-1.806, 6.936, -10.67], [-8.238, 8.411, -10.683], [-0.314, 0.568, -8.308], [-4.664, 7.685, -8.353], [-3.98, 3.848, -8.317], [-7.549, 7.751, -8.347], [-1.077, 3.815, -8.299], [-5.032, 6.203, -6.963], [-3.763, 5.365, -6.951], [-6.312, 5.38, -6.956], [-7.565, 6.238, -6.939], [-2.503, 2.619, -6.929], [-6.313, 8.961, -6.927], [-2.488, 6.188, -6.938], [-1.24, 5.336, -6.923], [-7.577, 9.791, -6.914], [-1.24, 1.793, -6.895], [-0.012, 2.661, -6.891], [1.243, 1.829, -6.902], [-3.777, 8.013, -5.696], [-5.027, 3.565, -5.698], [-6.298, 8.016, -5.69], [-5.04, 7.123, -5.69], [-3.768, 4.452, -5.677], [-2.517, 3.554, -5.677], [-8.815, 8.017, -5.664], [-7.56, 7.134, -5.671], [-1.257, 4.432, -5.657], [1.257, 4.441, -5.648], [0.004, 3.565, -5.646], [-0.0, 0.015, -5.651], [-6.292, 5.339, -4.416], [-3.771, 5.344, -4.41], [-6.293, 8.906, -4.41], [-5.035, 6.232, -4.416], [-2.514, 6.239, -4.416], [-1.265, 5.333, -4.407], [-1.265, 1.785, -4.399], [-7.55, 6.233, -4.411], [-2.528, 2.664, -4.403], [-0.002, 2.664, -4.392], [-7.551, 9.794, -4.408], [1.26, 1.788, -4.399], [-7.553, 7.121, -3.147], [-6.294, 8.011, -3.147], [-2.518, 7.121, -3.147], [-3.777, 4.451, -3.147], [-5.036, 7.121, -3.147], [-3.777, 8.011, -3.147], [-2.518, 3.561, -3.147], [-1.259, 4.451, -3.147], [-7.553, 10.682, -3.147], [-8.812, 8.011, -3.147], [0.0, 3.561, -3.147], [-1.259, 0.89, -3.147], [-6.294, 8.902, -1.888], [-7.553, 6.231, -1.888], [-3.777, 5.341, -1.888], [-2.518, 6.231, -1.888], [-6.294, 5.341, -1.888], [-5.036, 6.231, -1.888], [-1.259, 5.341, -1.888], [-2.518, 2.67, -1.888], [-8.812, 8.902, -1.888], [-7.553, 9.792, -1.888], [-1.259, 1.78, -1.888], [0.0, 2.67, -1.888], [-7.553, 7.121, -0.629], [-6.294, 8.011, -0.629], [-2.518, 7.121, -0.629], [-3.777, 4.451, -0.629], [-5.036, 7.121, -0.629], [-3.777, 8.011, -0.629], [-2.518, 3.561, -0.629], [-1.259, 4.451, -0.629], [-7.553, 10.682, -0.629], [-8.812, 8.011, -0.629], [0.0, 3.561, -0.629], [1.259, 4.451, -0.629], [-6.294, 8.902, 0.629], [-7.553, 6.231, 0.629], [-3.777, 5.341, 0.629], [-2.518, 6.231, 0.629], [-6.294, 5.341, 0.629], [-5.036, 6.231, 0.629], [-1.259, 5.341, 0.629], [-2.518, 2.67, 0.629], [-8.812, 8.902, 0.629], [-7.553, 9.792, 0.629], [-1.259, 1.78, 0.629], [0.0, 2.67, 0.629], [-7.553, 7.121, 1.888], [-6.294, 8.011, 1.888], [-2.518, 7.121, 1.888], [-3.777, 4.451, 1.888], [-5.036, 7.121, 1.888], [-3.777, 8.011, 1.888], [-2.518, 3.561, 1.888], [-1.259, 4.451, 1.888], [-7.553, 10.682, 1.888], [-8.812, 8.011, 1.888], [0.0, 3.561, 1.888], [1.259, 4.451, 1.888], [-6.294, 8.902, 3.147], [-7.553, 6.231, 3.147], [-3.777, 5.341, 3.147], [-2.518, 6.231, 3.147], [-6.294, 5.341, 3.147], [-5.036, 6.231, 3.147], [-1.259, 5.341, 3.147], [-2.518, 2.67, 3.147], [-8.812, 8.902, 3.147], [-7.553, 9.792, 3.147], [-1.259, 1.78, 3.147], [0.0, 2.67, 3.147], [-5.036, 3.56, 4.4], [-5.048, 7.118, 4.405], [-6.306, 8.011, 4.41], [-6.303, 4.44, 4.392], [-2.519, 3.559, 4.406], [-3.778, 4.451, 4.401], [-1.261, 4.45, 4.402], [0.004, 3.568, 4.406], [-7.563, 7.122, 4.408], [-8.811, 8.016, 4.409], [0.006, 0.002, 4.412], [1.268, 4.452, 4.416], [-5.044, 6.226, 5.66], [-1.257, 5.348, 5.655], [-2.524, 6.226, 5.65], [-6.301, 5.333, 5.646], [-3.787, 5.343, 5.652], [-6.292, 8.904, 5.668], [-7.552, 6.23, 5.664], [-2.513, 2.672, 5.666], [-7.552, 9.795, 5.676], [-1.256, 1.78, 5.678], [-8.817, 8.909, 5.673], [-0.006, 2.681, 5.674], [-5.042, 3.571, 6.898], [-3.779, 8.001, 6.907], [-5.033, 7.121, 6.918], [-6.283, 8.004, 6.921], [-2.537, 3.572, 6.915], [-3.792, 4.451, 6.908], [-1.28, 4.459, 6.93], [-7.547, 7.123, 6.942], [1.248, 4.45, 6.956], [0.0, 0.001, 6.961], [-8.811, 8.014, 6.942], [-0.019, 3.566, 6.947], [-3.771, 5.389, 8.142], [-5.047, 6.191, 8.164], [-2.539, 6.246, 8.158], [-2.544, 2.662, 8.167], [-6.282, 5.33, 8.167], [-6.283, 8.899, 8.187], [-1.291, 5.391, 8.179], [-7.535, 6.177, 8.194], [-1.288, 1.818, 8.208], [-7.54, 9.748, 8.215], [1.25, 1.802, 8.215], [-0.014, 2.646, 8.212], [-6.198, 7.404, 9.587], [-2.648, 4.17, 9.529], [0.285, 4.128, 9.604], [-9.125, 7.449, 9.613], [-5.699, 3.972, 9.68], [-4.413, 5.698, 11.205], [-2.39, 3.489, 11.911], [-1.692, 0.926, 11.999], [-6.22, 8.168, 12.057], [-1.595, 5.445, 13.553], [-9.079, 7.578, 12.101], [-6.57, 5.635, 12.965], [-0.52, 2.929, 13.684], [-4.26, 4.47, 13.527], [-8.038, 9.548, 13.505], [-6.039, 7.538, 14.789], [-2.062, 1.782, 15.398], [-10.124, 7.264, 15.691], [-3.581, 5.903, 15.518], [-6.327, 5.008, 15.608], [0.129, 3.037, 16.864], [-7.887, 8.199, 16.454], [-3.79, 3.249, 16.492], [-9.532, 6.517, 18.255], [-3.12, 5.298, 18.041], [-1.099, 3.714, 19.056], [-6.721, 5.34, 18.09]]}, "structure_relaxed_in_r2scan": {"lattice_angstrom": [[2.518, 3.561, 0.0], [-10.071, 7.121, 0.0], [-3.083, -0.195, 29.943]], "species": ["Ga", "Ga", "Ga", "Ga", "Ga", "Ga", "Ga", "Ga", "Ga", "C", "C", "C", "C", "C", "C", "C", "C", "C", "C", "C", "C", "C", "C", "C", "C", "C", "C", "C", "C", "C", "C", "C", "C", "C", "C", "C", "C", "C", "C", "C", "C", "C", "C", "C", "C", "C", "C", "C", "C", "C", "C", "C", "C", "C", "C", "C", "C", "C", "C", "C", "C", "C", "C", "C", "C", "C", "C", "C", "C", "C", "C", "C", "C", "C", "C", "C", "C", "C", "C", "C", "C", "C", "C", "C", "C", "C", "C", "C", "C", "C", "C", "C", "C", "C", "C", "C", "C", "C", "C", "C", "C", "C", "C", "C", "C", "C", "C", "C", "C", "C", "C", "C", "C", "C", "C", "C", "C", "C", "C", "C", "C", "C", "C", "C", "C", "C", "C", "C", "C", "C", "C", "C", "C", "C", "C", "C", "C", "C", "C", "C", "C", "C", "C", "C", "C", "C", "C", "C", "C", "C", "C", "C", "C", "C", "C", "C", "C", "C", "C", "C", "C", "C", "C", "C", "C", "Ga", "Ga", "Ga", "Ga", "Ga", "Ga", "Ga", "Ga", "Ga", "Ga", "Ga", "Ga", "Ga", "Ga", "Ga", "Ga", "Ga", "Ga", "Ga", "Ga", "Ga", "Ga", "Ga", "Ga", "Ga", "Ga", "Ga"], "cartesian_positions_angstrom": [[-4.246, 7.396, -10.78], [-1.166, 3.949, -10.73], [-1.383, 7.38, -10.748], [-8.528, 8.253, -10.444], [-0.247, 0.6, -8.329], [-4.46, 7.58, -8.329], [-3.896, 3.83, -8.29], [-7.424, 7.708, -8.296], [-0.966, 3.88, -8.287], [-5.028, 6.182, -6.949], [-3.759, 5.353, -6.935], [-6.306, 5.364, -6.947], [-7.56, 6.211, -6.929], [-2.501, 2.62, -6.922], [-6.315, 8.954, -6.938], [-2.485, 6.173, -6.931], [-1.232, 5.33, -6.898], [-7.57, 9.798, -6.919], [-1.24, 1.794, -6.896], [-0.014, 2.666, -6.893], [1.246, 1.837, -6.909], [-3.778, 7.999, -5.683], [-5.027, 3.559, -5.685], [-6.297, 8.008, -5.692], [-5.042, 7.118, -5.69], [-3.767, 4.44, -5.672], [-2.507, 3.561, -5.674], [-8.816, 8.013, -5.671], [-7.559, 7.13, -5.668], [-1.25, 4.436, -5.644], [1.255, 4.442, -5.652], [0.005, 3.572, -5.646], [-0.004, 0.016, -5.654], [-6.297, 5.338, -4.413], [-3.776, 5.344, -4.411], [-6.288, 8.903, -4.415], [-5.041, 6.228, -4.415], [-2.516, 6.228, -4.41], [-1.258, 5.343, -4.401], [-1.256, 1.788, -4.401], [-7.551, 6.232, -4.409], [-2.516, 2.664, -4.407], [0.002, 2.669, -4.397], [-7.549, 9.788, -4.408], [1.258, 1.787, -4.402], [-7.553, 7.121, -3.147], [-6.294, 8.011, -3.147], [-2.518, 7.121, -3.147], [-3.777, 4.451, -3.147], [-5.036, 7.121, -3.147], [-3.777, 8.011, -3.147], [-2.518, 3.561, -3.147], [-1.259, 4.451, -3.147], [-7.553, 10.682, -3.147], [-8.812, 8.011, -3.147], [0.0, 3.561, -3.147], [-1.259, 0.89, -3.147], [-6.294, 8.902, -1.888], [-7.553, 6.231, -1.888], [-3.777, 5.341, -1.888], [-2.518, 6.231, -1.888], [-6.294, 5.341, -1.888], [-5.036, 6.231, -1.888], [-1.259, 5.341, -1.888], [-2.518, 2.67, -1.888], [-8.812, 8.902, -1.888], [-7.553, 9.792, -1.888], [-1.259, 1.78, -1.888], [0.0, 2.67, -1.888], [-7.553, 7.121, -0.629], [-6.294, 8.011, -0.629], [-2.518, 7.121, -0.629], [-3.777, 4.451, -0.629], [-5.036, 7.121, -0.629], [-3.777, 8.011, -0.629], [-2.518, 3.561, -0.629], [-1.259, 4.451, -0.629], [-7.553, 10.682, -0.629], [-8.812, 8.011, -0.629], [0.0, 3.561, -0.629], [1.259, 4.451, -0.629], [-6.294, 8.902, 0.629], [-7.553, 6.231, 0.629], [-3.777, 5.341, 0.629], [-2.518, 6.231, 0.629], [-6.294, 5.341, 0.629], [-5.036, 6.231, 0.629], [-1.259, 5.341, 0.629], [-2.518, 2.67, 0.629], [-8.812, 8.902, 0.629], [-7.553, 9.792, 0.629], [-1.259, 1.78, 0.629], [0.0, 2.67, 0.629], [-7.553, 7.121, 1.888], [-6.294, 8.011, 1.888], [-2.518, 7.121, 1.888], [-3.777, 4.451, 1.888], [-5.036, 7.121, 1.888], [-3.777, 8.011, 1.888], [-2.518, 3.561, 1.888], [-1.259, 4.451, 1.888], [-7.553, 10.682, 1.888], [-8.812, 8.011, 1.888], [0.0, 3.561, 1.888], [1.259, 4.451, 1.888], [-6.294, 8.902, 3.147], [-7.553, 6.231, 3.147], [-3.777, 5.341, 3.147], [-2.518, 6.231, 3.147], [-6.294, 5.341, 3.147], [-5.036, 6.231, 3.147], [-1.259, 5.341, 3.147], [-2.518, 2.67, 3.147], [-8.812, 8.902, 3.147], [-7.553, 9.792, 3.147], [-1.259, 1.78, 3.147], [0.0, 2.67, 3.147], [-5.033, 3.565, 4.401], [-5.036, 7.123, 4.408], [-6.298, 8.012, 4.407], [-6.295, 4.451, 4.402], [-2.519, 3.556, 4.409], [-3.774, 4.453, 4.4], [-1.261, 4.447, 4.406], [-0.003, 3.558, 4.414], [-7.556, 7.122, 4.417], [-8.813, 8.013, 4.415], [0.0, -0.001, 4.418], [1.258, 4.447, 4.411], [-5.034, 6.226, 5.662], [-1.261, 5.342, 5.663], [-2.512, 6.231, 5.653], [-6.294, 5.344, 5.661], [-3.774, 5.348, 5.656], [-6.292, 8.901, 5.677], [-7.554, 6.223, 5.676], [-2.52, 2.666, 5.668], [-7.552, 9.785, 5.681], [-1.261, 1.779, 5.677], [-8.807, 8.899, 5.684], [0.002, 2.66, 5.679], [-5.035, 3.575, 6.906], [-3.773, 7.995, 6.909], [-5.027, 7.124, 6.925], [-6.28, 7.997, 6.932], [-2.526, 3.576, 6.914], [-3.782, 4.446, 6.915], [-1.262, 4.448, 6.937], [-7.542, 7.121, 6.951], [1.253, 4.444, 6.95], [-0.0, 0.0, 6.954], [-8.807, 7.999, 6.947], [-0.004, 3.563, 6.941], [-3.768, 5.381, 8.152], [-5.038, 6.189, 8.158], [-2.536, 6.236, 8.153], [-2.54, 2.666, 8.163], [-6.269, 5.333, 8.159], [-6.269, 8.906, 8.189], [-1.284, 5.394, 8.184], [-7.524, 6.171, 8.204], [-1.288, 1.827, 8.196], [-7.528, 9.746, 8.212], [1.258, 1.805, 8.207], [-0.006, 2.643, 8.204], [-6.262, 7.395, 9.575], [-2.622, 4.152, 9.546], [0.311, 4.113, 9.587], [-9.234, 7.504, 9.596], [-5.634, 4.006, 9.642], [-4.392, 6.058, 11.335], [-2.672, 3.432, 11.916], [-1.994, 0.874, 12.006], [-6.471, 7.746, 12.124], [-1.82, 5.319, 13.457], [-9.169, 7.653, 12.036], [-7.058, 5.445, 13.196], [-0.632, 2.565, 13.535], [-4.685, 4.382, 13.344], [-8.066, 9.622, 13.37], [-6.53, 7.061, 15.26], [-1.213, 2.026, 15.927], [-10.106, 6.719, 15.709], [-3.742, 5.304, 15.564], [-6.625, 4.369, 15.631], [0.364, 3.5, 17.237], [-8.288, 8.018, 16.872], [-3.711, 2.617, 15.802], [-9.771, 6.257, 18.668], [-2.653, 5.31, 17.896], [-1.438, 3.385, 19.148], [-5.796, 5.485, 17.803]]}}, {"contact_face": "(110)", "contact_strains_percent": [-3.6, -6.7], "area_angstrom2": 53.8, "formula": "C168Ga48", "electron_barrier_eV": 4.23, "hole_barrier_eV": 1.07, "interface_energy_J_per_m2": 3.44, "rough_electron_barriers_at_the_semiconductors_upper_and_lower_faces_from_the_field_in_its_middle_eV": [4.31, 4.15], "k_mesh": [6, 2, 1], "largest_force_eV_per_angstrom": 0.244, "relaxation_settled": true, "thickest_mixed_layer_angstrom": 0.0, "contact_atoms": 48, "contact_atoms_over_3.6_angstrom_from_the_semiconductors": 37, "structure_from_the_learned_potential": {"lattice_angstrom": [[2.518, 3.561, 0.0], [-10.071, 7.121, 0.0], [1.473, -0.2, 34.864]], "species": ["Ga", "Ga", "Ga", "Ga", "Ga", "Ga", "Ga", "Ga", "Ga", "Ga", "Ga", "Ga", "C", "C", "C", "C", "C", "C", "C", "C", "C", "C", "C", "C", "C", "C", "C", "C", "C", "C", "C", "C", "C", "C", "C", "C", "C", "C", "C", "C", "C", "C", "C", "C", "C", "C", "C", "C", "C", "C", "C", "C", "C", "C", "C", "C", "C", "C", "C", "C", "C", "C", "C", "C", "C", "C", "C", "C", "C", "C", "C", "C", "C", "C", "C", "C", "C", "C", "C", "C", "C", "C", "C", "C", "C", "C", "C", "C", "C", "C", "C", "C", "C", "C", "C", "C", "C", "C", "C", "C", "C", "C", "C", "C", "C", "C", "C", "C", "C", "C", "C", "C", "C", "C", "C", "C", "C", "C", "C", "C", "C", "C", "C", "C", "C", "C", "C", "C", "C", "C", "C", "C", "C", "C", "C", "C", "C", "C", "C", "C", "C", "C", "C", "C", "C", "C", "C", "C", "C", "C", "C", "C", "C", "C", "C", "C", "C", "C", "C", "C", "C", "C", "C", "C", "C", "C", "C", "C", "C", "C", "C", "C", "C", "C", "C", "C", "C", "C", "C", "C", "Ga", "Ga", "Ga", "Ga", "Ga", "Ga", "Ga", "Ga", "Ga", "Ga", "Ga", "Ga", "Ga", "Ga", "Ga", "Ga", "Ga", "Ga", "Ga", "Ga", "Ga", "Ga", "Ga", "Ga", "Ga", "Ga", "Ga", "Ga", "Ga", "Ga", "Ga", "Ga", "Ga", "Ga", "Ga", "Ga"], "cartesian_positions_angstrom": [[-4.473, 8.196, -13.366], [-2.947, 4.098, -13.451], [-7.63, 9.506, -13.085], [0.105, 1.383, -13.292], [-0.272, 4.013, -13.303], [-6.656, 7.053, -13.222], [-2.584, 6.473, -12.823], [-7.171, 7.696, -10.843], [-4.016, 7.451, -10.839], [0.001, 0.613, -10.835], [-3.553, 3.842, -10.813], [-0.37, 4.108, -10.828], [-6.285, 5.382, -9.468], [-5.003, 6.197, -9.471], [-7.559, 6.211, -9.459], [-6.312, 8.945, -9.45], [1.247, 1.824, -9.438], [-7.565, 9.796, -9.427], [-3.76, 5.337, -9.435], [-1.261, 1.816, -9.422], [-0.01, 2.668, -9.429], [-2.5, 6.168, -9.433], [-2.527, 2.65, -9.414], [-1.242, 5.341, -9.407], [-5.022, 7.122, -8.205], [-6.293, 8.01, -8.195], [-3.763, 8.014, -8.199], [-7.554, 7.122, -8.19], [-8.816, 8.012, -8.188], [-0.011, 0.016, -8.169], [-5.027, 3.554, -8.193], [1.247, 4.45, -8.169], [-3.77, 4.438, -8.166], [-2.51, 3.568, -8.166], [-1.255, 4.438, -8.152], [-0.004, 3.566, -8.161], [-6.29, 5.34, -6.929], [-7.546, 6.233, -6.92], [-6.286, 8.904, -6.92], [-7.553, 9.791, -6.918], [-5.034, 6.232, -6.925], [-3.777, 5.341, -6.917], [-1.261, 1.784, -6.907], [-1.262, 5.332, -6.899], [-2.517, 6.23, -6.909], [-8.816, 8.903, -6.913], [-0.002, 2.679, -6.905], [-2.523, 2.67, -6.908], [-7.555, 7.119, -5.659], [-6.299, 8.011, -5.663], [-3.772, 8.017, -5.664], [1.257, 4.445, -5.659], [-5.033, 3.562, -5.652], [-5.033, 7.129, -5.672], [2.519, 3.56, -5.66], [-8.811, 8.011, -5.657], [-1.267, 4.445, -5.645], [-3.774, 4.452, -5.66], [-2.522, 3.554, -5.65], [-0.006, 3.56, -5.644], [-7.551, 6.226, -4.404], [-6.286, 5.347, -4.404], [-6.29, 8.9, -4.403], [-2.519, 6.229, -4.398], [-7.549, 9.786, -4.407], [-8.812, 8.902, -4.4], [-1.267, 1.775, -4.405], [-5.034, 6.241, -4.41], [-2.522, 2.668, -4.396], [-3.781, 5.344, -4.407], [-1.262, 5.34, -4.401], [-0.006, 2.661, -4.399], [-7.553, 7.121, -3.147], [-6.294, 8.011, -3.147], [-2.518, 7.121, -3.147], [-3.777, 4.451, -3.147], [-5.036, 7.121, -3.147], [-3.777, 8.011, -3.147], [-2.518, 3.561, -3.147], [-1.259, 4.451, -3.147], [-7.553, 10.682, -3.147], [-8.812, 8.011, -3.147], [0.0, 3.561, -3.147], [-1.259, 0.89, -3.147], [-6.294, 8.902, -1.888], [-7.553, 6.231, -1.888], [-3.777, 5.341, -1.888], [-2.518, 6.231, -1.888], [-6.294, 5.341, -1.888], [-5.036, 6.231, -1.888], [-1.259, 5.341, -1.888], [-2.518, 2.67, -1.888], [-8.812, 8.902, -1.888], [-7.553, 9.792, -1.888], [-1.259, 1.78, -1.888], [0.0, 2.67, -1.888], [-7.553, 7.121, -0.629], [-6.294, 8.011, -0.629], [-2.518, 7.121, -0.629], [-3.777, 4.451, -0.629], [-5.036, 7.121, -0.629], [-3.777, 8.011, -0.629], [-2.518, 3.561, -0.629], [-1.259, 4.451, -0.629], [-7.553, 10.682, -0.629], [-8.812, 8.011, -0.629], [0.0, 3.561, -0.629], [1.259, 4.451, -0.629], [-6.294, 8.902, 0.629], [-7.553, 6.231, 0.629], [-3.777, 5.341, 0.629], [-2.518, 6.231, 0.629], [-6.294, 5.341, 0.629], [-5.036, 6.231, 0.629], [-1.259, 5.341, 0.629], [-2.518, 2.67, 0.629], [-8.812, 8.902, 0.629], [-7.553, 9.792, 0.629], [-1.259, 1.78, 0.629], [0.0, 2.67, 0.629], [-7.553, 7.121, 1.888], [-6.294, 8.011, 1.888], [-2.518, 7.121, 1.888], [-3.777, 4.451, 1.888], [-5.036, 7.121, 1.888], [-3.777, 8.011, 1.888], [-2.518, 3.561, 1.888], [-1.259, 4.451, 1.888], [-7.553, 10.682, 1.888], [-8.812, 8.011, 1.888], [0.0, 3.561, 1.888], [1.259, 4.451, 1.888], [-6.294, 8.902, 3.147], [-7.553, 6.231, 3.147], [-3.777, 5.341, 3.147], [-2.518, 6.231, 3.147], [-6.294, 5.341, 3.147], [-5.036, 6.231, 3.147], [-1.259, 5.341, 3.147], [-2.518, 2.67, 3.147], [-8.812, 8.902, 3.147], [-7.553, 9.792, 3.147], [-1.259, 1.78, 3.147], [0.0, 2.67, 3.147], [1.258, 4.454, 4.398], [0.0, 3.558, 4.406], [0.001, 0.006, 4.412], [-1.256, 4.45, 4.409], [-2.518, 3.564, 4.404], [-7.552, 7.121, 4.408], [-3.782, 4.452, 4.414], [-8.807, 8.015, 4.404], [-6.294, 8.009, 4.413], [-3.789, 8.008, 4.421], [-2.523, 7.121, 4.416], [-5.043, 7.112, 4.414], [-1.26, 1.79, 5.652], [-2.514, 2.666, 5.654], [-0.004, 2.66, 5.654], [1.25, 1.786, 5.658], [-6.3, 8.904, 5.676], [-7.561, 9.792, 5.678], [-1.252, 5.344, 5.676], [-2.513, 6.226, 5.68], [-7.556, 6.238, 5.686], [-3.772, 5.343, 5.687], [-5.039, 6.229, 5.686], [-6.298, 5.335, 5.699], [0.012, 3.576, 6.898], [1.239, 4.45, 6.898], [-8.837, 8.012, 6.923], [-2.497, 3.563, 6.918], [-0.023, 0.051, 6.921], [-1.246, 4.405, 6.914], [-6.312, 7.988, 6.943], [-3.746, 4.413, 6.93], [-7.588, 7.16, 6.946], [-5.044, 7.146, 6.957], [-5.015, 3.575, 6.943], [-3.765, 7.971, 6.955], [-2.58, 5.621, 8.337], [1.042, 2.393, 8.297], [-6.094, 9.503, 8.326], [-2.192, 2.102, 8.315], [-5.445, 5.706, 8.356], [-4.445, 5.438, 10.603], [-6.012, 7.599, 10.877], [-1.57, 4.893, 10.601], [-8.458, 6.726, 10.708], [-1.522, 2.329, 10.722], [1.266, 2.277, 10.763], [-3.187, 7.213, 11.893], [-3.217, 2.836, 12.595], [-7.356, 5.502, 12.784], [-0.292, 0.591, 12.29], [-2.781, 5.067, 13.624], [-6.442, 7.386, 14.099], [0.562, 2.562, 13.691], [-3.833, 7.119, 14.631], [-6.977, 9.798, 14.53], [-0.346, 4.699, 14.569], [-5.672, 5.704, 15.907], [1.268, 1.178, 15.84], [-2.326, 3.471, 15.736], [-4.595, 3.497, 16.698], [-7.874, 6.083, 16.959], [-1.163, 1.259, 16.544], [-4.07, 5.939, 17.899], [-7.323, 8.473, 17.949], [-0.701, 3.541, 17.747], [-4.798, 7.934, 19.202], [1.683, 3.407, 18.738], [-1.597, 5.536, 18.86], [-7.154, 6.802, 19.837], [-0.326, 2.072, 19.978], [-3.619, 4.205, 19.791]]}, "structure_relaxed_in_r2scan": {"lattice_angstrom": [[2.518, 3.561, 0.0], [-10.071, 7.121, 0.0], [1.63, -0.186, 34.967]], "species": ["Ga", "Ga", "Ga", "Ga", "Ga", "Ga", "Ga", "Ga", "Ga", "Ga", "Ga", "Ga", "C", "C", "C", "C", "C", "C", "C", "C", "C", "C", "C", "C", "C", "C", "C", "C", "C", "C", "C", "C", "C", "C", "C", "C", "C", "C", "C", "C", "C", "C", "C", "C", "C", "C", "C", "C", "C", "C", "C", "C", "C", "C", "C", "C", "C", "C", "C", "C", "C", "C", "C", "C", "C", "C", "C", "C", "C", "C", "C", "C", "C", "C", "C", "C", "C", "C", "C", "C", "C", "C", "C", "C", "C", "C", "C", "C", "C", "C", "C", "C", "C", "C", "C", "C", "C", "C", "C", "C", "C", "C", "C", "C", "C", "C", "C", "C", "C", "C", "C", "C", "C", "C", "C", "C", "C", "C", "C", "C", "C", "C", "C", "C", "C", "C", "C", "C", "C", "C", "C", "C", "C", "C", "C", "C", "C", "C", "C", "C", "C", "C", "C", "C", "C", "C", "C", "C", "C", "C", "C", "C", "C", "C", "C", "C", "C", "C", "C", "C", "C", "C", "C", "C", "C", "C", "C", "C", "C", "C", "C", "C", "C", "C", "C", "C", "C", "C", "C", "C", "Ga", "Ga", "Ga", "Ga", "Ga", "Ga", "Ga", "Ga", "Ga", "Ga", "Ga", "Ga", "Ga", "Ga", "Ga", "Ga", "Ga", "Ga", "Ga", "Ga", "Ga", "Ga", "Ga", "Ga", "Ga", "Ga", "Ga", "Ga", "Ga", "Ga", "Ga", "Ga", "Ga", "Ga", "Ga", "Ga"], "cartesian_positions_angstrom": [[-4.452, 8.076, -13.4], [-3.115, 4.156, -13.562], [-8.161, 8.889, -13.077], [-0.538, 0.711, -13.283], [-0.447, 3.473, -13.198], [-6.606, 6.888, -13.222], [-2.616, 6.401, -12.744], [-7.293, 7.726, -10.836], [-4.21, 7.502, -10.873], [-0.17, 0.641, -10.791], [-3.731, 3.822, -10.827], [-0.892, 3.887, -10.82], [-6.295, 5.374, -9.488], [-5.008, 6.188, -9.49], [-7.56, 6.216, -9.474], [-6.325, 8.966, -9.47], [1.242, 1.853, -9.422], [-7.574, 9.809, -9.414], [-3.753, 5.334, -9.451], [-1.241, 1.801, -9.395], [-0.018, 2.668, -9.383], [-2.487, 6.164, -9.427], [-2.505, 2.618, -9.424], [-1.234, 5.328, -9.409], [-5.031, 7.118, -8.222], [-6.294, 8.015, -8.217], [-3.769, 8.011, -8.212], [-7.557, 7.129, -8.204], [-8.815, 8.014, -8.189], [-0.005, 0.021, -8.162], [-5.025, 3.559, -8.206], [1.255, 4.444, -8.154], [-3.763, 4.436, -8.183], [-2.506, 3.555, -8.177], [-1.252, 4.434, -8.15], [0.006, 3.579, -8.146], [-6.294, 5.347, -6.942], [-7.554, 6.234, -6.934], [-6.29, 8.903, -6.936], [-7.546, 9.795, -6.915], [-5.037, 6.232, -6.94], [-3.775, 5.346, -6.929], [-1.255, 1.79, -6.905], [-1.26, 5.345, -6.91], [-2.516, 6.233, -6.925], [-8.805, 8.91, -6.92], [0.006, 2.672, -6.901], [-2.517, 2.667, -6.908], [-7.549, 7.125, -5.67], [-6.29, 8.008, -5.675], [-3.777, 8.014, -5.677], [1.261, 4.452, -5.651], [-5.04, 3.567, -5.666], [-5.032, 7.123, -5.674], [2.521, 3.563, -5.655], [-8.808, 8.009, -5.664], [-1.258, 4.451, -5.653], [-3.778, 4.452, -5.665], [-2.517, 3.567, -5.657], [0.005, 3.566, -5.649], [-7.552, 6.231, -4.411], [-6.294, 5.341, -4.413], [-6.29, 8.899, -4.412], [-2.518, 6.228, -4.408], [-7.549, 9.788, -4.401], [-8.809, 8.902, -4.406], [-1.256, 1.784, -4.398], [-5.034, 6.229, -4.41], [-2.517, 2.67, -4.404], [-3.778, 5.341, -4.405], [-1.257, 5.343, -4.399], [0.003, 2.67, -4.399], [-7.553, 7.121, -3.147], [-6.294, 8.011, -3.147], [-2.518, 7.121, -3.147], [-3.777, 4.451, -3.147], [-5.036, 7.121, -3.147], [-3.777, 8.011, -3.147], [-2.518, 3.561, -3.147], [-1.259, 4.451, -3.147], [-7.553, 10.682, -3.147], [-8.812, 8.011, -3.147], [0.0, 3.561, -3.147], [-1.259, 0.89, -3.147], [-6.294, 8.902, -1.888], [-7.553, 6.231, -1.888], [-3.777, 5.341, -1.888], [-2.518, 6.231, -1.888], [-6.294, 5.341, -1.888], [-5.036, 6.231, -1.888], [-1.259, 5.341, -1.888], [-2.518, 2.67, -1.888], [-8.812, 8.902, -1.888], [-7.553, 9.792, -1.888], [-1.259, 1.78, -1.888], [0.0, 2.67, -1.888], [-7.553, 7.121, -0.629], [-6.294, 8.011, -0.629], [-2.518, 7.121, -0.629], [-3.777, 4.451, -0.629], [-5.036, 7.121, -0.629], [-3.777, 8.011, -0.629], [-2.518, 3.561, -0.629], [-1.259, 4.451, -0.629], [-7.553, 10.682, -0.629], [-8.812, 8.011, -0.629], [0.0, 3.561, -0.629], [1.259, 4.451, -0.629], [-6.294, 8.902, 0.629], [-7.553, 6.231, 0.629], [-3.777, 5.341, 0.629], [-2.518, 6.231, 0.629], [-6.294, 5.341, 0.629], [-5.036, 6.231, 0.629], [-1.259, 5.341, 0.629], [-2.518, 2.67, 0.629], [-8.812, 8.902, 0.629], [-7.553, 9.792, 0.629], [-1.259, 1.78, 0.629], [0.0, 2.67, 0.629], [-7.553, 7.121, 1.888], [-6.294, 8.011, 1.888], [-2.518, 7.121, 1.888], [-3.777, 4.451, 1.888], [-5.036, 7.121, 1.888], [-3.777, 8.011, 1.888], [-2.518, 3.561, 1.888], [-1.259, 4.451, 1.888], [-7.553, 10.682, 1.888], [-8.812, 8.011, 1.888], [0.0, 3.561, 1.888], [1.259, 4.451, 1.888], [-6.294, 8.902, 3.147], [-7.553, 6.231, 3.147], [-3.777, 5.341, 3.147], [-2.518, 6.231, 3.147], [-6.294, 5.341, 3.147], [-5.036, 6.231, 3.147], [-1.259, 5.341, 3.147], [-2.518, 2.67, 3.147], [-8.812, 8.902, 3.147], [-7.553, 9.792, 3.147], [-1.259, 1.78, 3.147], [0.0, 2.67, 3.147], [1.258, 4.446, 4.398], [-0.002, 3.566, 4.393], [-0.0, 0.004, 4.406], [-1.26, 4.441, 4.397], [-2.521, 3.563, 4.397], [-7.55, 7.123, 4.413], [-3.776, 4.447, 4.407], [-8.811, 8.006, 4.408], [-6.295, 8.012, 4.413], [-3.777, 8.012, 4.414], [-2.518, 7.124, 4.409], [-5.034, 7.126, 4.417], [-1.26, 1.793, 5.638], [-2.516, 2.654, 5.639], [-0.006, 2.663, 5.647], [1.25, 1.79, 5.652], [-6.3, 8.907, 5.684], [-7.565, 9.791, 5.682], [-1.254, 5.338, 5.659], [-2.507, 6.22, 5.663], [-7.558, 6.231, 5.692], [-3.77, 5.342, 5.683], [-5.029, 6.233, 5.684], [-6.29, 5.347, 5.693], [0.011, 3.585, 6.892], [1.238, 4.455, 6.885], [-8.835, 8.011, 6.91], [-2.5, 3.552, 6.894], [-0.023, 0.06, 6.923], [-1.255, 4.4, 6.904], [-6.3, 7.987, 6.955], [-3.754, 4.399, 6.93], [-7.58, 7.174, 6.938], [-5.034, 7.155, 6.955], [-5.017, 3.56, 6.926], [-3.754, 7.97, 6.953], [-2.495, 5.603, 8.309], [1.13, 2.404, 8.264], [-5.998, 9.486, 8.323], [-2.041, 2.154, 8.325], [-5.37, 5.672, 8.326], [-4.867, 5.508, 10.718], [-6.132, 7.834, 11.027], [-1.774, 4.98, 10.644], [-8.451, 6.892, 10.608], [-1.772, 2.409, 10.76], [0.909, 2.559, 10.714], [-3.424, 7.171, 11.942], [-3.383, 3.03, 12.604], [-7.41, 5.682, 12.852], [-0.278, 0.614, 12.171], [-2.926, 5.208, 13.704], [-6.566, 7.578, 14.219], [0.422, 2.664, 13.635], [-3.945, 7.355, 14.629], [-7.073, 10.15, 14.452], [-0.441, 4.831, 14.519], [-5.621, 5.841, 15.939], [1.512, 1.367, 15.853], [-2.408, 3.548, 15.705], [-4.681, 3.528, 16.692], [-7.725, 6.328, 17.211], [-1.006, 1.328, 16.323], [-4.14, 6.01, 18.032], [-7.258, 8.764, 18.099], [-0.499, 3.654, 17.36], [-4.688, 8.039, 19.438], [1.622, 3.677, 18.831], [-1.63, 5.383, 18.754], [-7.156, 6.949, 19.954], [-0.305, 2.223, 19.962], [-3.602, 4.031, 19.733]]}}, {"contact_face": "(201)", "contact_strains_percent": [-0.2, -6.3], "area_angstrom2": 35.9, "formula": "C112Ga22", "electron_barrier_eV": 4.1, "hole_barrier_eV": 1.2, "interface_energy_J_per_m2": 3.61, "k_mesh": [6, 6, 1], "largest_force_eV_per_angstrom": 0.343, "relaxation_settled": true, "thickest_mixed_layer_angstrom": 0.0, "contact_atoms": 22, "contact_atoms_over_3.6_angstrom_from_the_semiconductors": 16, "structure_from_the_learned_potential": {"lattice_angstrom": [[5.035, 3.561, 0.0], [-5.035, 3.561, 0.0], [-2.389, -0.889, 30.074]], "species": ["Ga", "Ga", "Ga", "Ga", "Ga", "Ga", "C", "C", "C", "C", "C", "C", "C", "C", "C", "C", "C", "C", "C", "C", "C", "C", "C", "C", "C", "C", "C", "C", "C", "C", "C", "C", "C", "C", "C", "C", "C", "C", "C", "C", "C", "C", "C", "C", "C", "C", "C", "C", "C", "C", "C", "C", "C", "C", "C", "C", "C", "C", "C", "C", "C", "C", "C", "C", "C", "C", "C", "C", "C", "C", "C", "C", "C", "C", "C", "C", "C", "C", "C", "C", "C", "C", "C", "C", "C", "C", "C", "C", "C", "C", "C", "C", "C", "C", "C", "C", "C", "C", "C", "C", "C", "C", "C", "C", "C", "C", "C", "C", "C", "C", "C", "C", "C", "C", "C", "C", "C", "C", "Ga", "Ga", "Ga", "Ga", "Ga", "Ga", "Ga", "Ga", "Ga", "Ga", "Ga", "Ga", "Ga", "Ga", "Ga", "Ga"], "cartesian_positions_angstrom": [[-0.973, 2.408, -11.909], [1.558, 3.363, -11.807], [-0.637, 4.953, -11.952], [-1.645, 2.294, -9.577], [1.451, 2.424, -9.544], [-0.096, 5.595, -9.56], [-0.007, 0.032, -8.221], [-3.764, 4.418, -8.227], [-2.484, 3.6, -8.208], [3.751, 4.411, -8.198], [2.484, 3.599, -8.169], [1.233, 4.437, -8.152], [-1.225, 4.427, -8.169], [0.008, 3.574, -8.129], [-2.516, 2.674, -6.937], [2.509, 2.659, -6.93], [1.248, 5.375, -6.93], [-1.254, 5.356, -6.932], [1.263, 1.762, -6.928], [-0.006, 6.247, -6.932], [-1.266, 1.774, -6.925], [0.003, 2.636, -6.919], [1.258, 4.46, -5.669], [2.512, 3.558, -5.664], [-1.253, 4.457, -5.666], [0.004, 3.559, -5.665], [-0.004, 0.005, -5.664], [-2.51, 3.562, -5.668], [3.77, 4.452, -5.664], [-3.772, 4.447, -5.666], [1.259, 5.341, -4.407], [-1.26, 1.779, -4.408], [-2.515, 2.67, -4.407], [2.515, 2.669, -4.404], [0.001, 6.231, -4.406], [1.258, 1.779, -4.406], [-1.258, 5.342, -4.404], [-0.001, 2.671, -4.406], [-2.518, 3.561, -3.147], [1.259, 4.451, -3.147], [0.0, 0.0, -3.147], [-1.259, 4.451, -3.147], [0.0, 3.561, -3.147], [-1.259, 0.89, -3.147], [2.518, 3.561, -3.147], [1.259, 0.89, -3.147], [-1.259, 5.341, -1.888], [-2.518, 2.67, -1.888], [1.259, 1.78, -1.888], [0.0, 6.231, -1.888], [1.259, 5.341, -1.888], [0.0, 2.67, -1.888], [-1.259, 1.78, -1.888], [2.518, 2.67, -1.888], [0.0, 0.0, -0.629], [-1.259, 4.451, -0.629], [2.518, 3.561, -0.629], [1.259, 0.89, -0.629], [-2.518, 3.561, -0.629], [1.259, 4.451, -0.629], [0.0, 3.561, -0.629], [-1.259, 0.89, -0.629], [1.259, 1.78, 0.629], [0.0, 6.231, 0.629], [-1.259, 1.78, 0.629], [2.518, 2.67, 0.629], [-1.259, 5.341, 0.629], [-2.518, 2.67, 0.629], [1.259, 5.341, 0.629], [0.0, 2.67, 0.629], [2.518, 3.561, 1.888], [1.259, 0.89, 1.888], [0.0, 3.561, 1.888], [-1.259, 0.89, 1.888], [0.0, 0.0, 1.888], [-1.259, 4.451, 1.888], [-2.518, 3.561, 1.888], [1.259, 4.451, 1.888], [-1.259, 1.78, 3.147], [2.518, 2.67, 3.147], [1.259, 5.341, 3.147], [0.0, 2.67, 3.147], [1.259, 1.78, 3.147], [0.0, 6.231, 3.147], [-1.259, 5.341, 3.147], [-2.518, 2.67, 3.147], [-0.005, 3.562, 4.402], [-1.263, 4.454, 4.407], [3.776, 4.453, 4.405], [-3.776, 4.453, 4.407], [0.0, 0.0, 4.404], [2.519, 3.564, 4.406], [1.256, 4.45, 4.404], [-2.521, 3.561, 4.408], [-0.001, 2.667, 5.658], [-1.266, 1.782, 5.664], [-1.255, 5.338, 5.669], [1.262, 1.784, 5.665], [2.52, 2.669, 5.666], [0.002, 6.24, 5.665], [1.252, 5.334, 5.664], [-2.527, 2.667, 5.662], [-0.004, 3.543, 6.921], [-0.006, 0.04, 6.918], [-1.273, 0.901, 6.928], [-1.258, 4.428, 6.928], [1.259, 0.906, 6.928], [1.244, 4.428, 6.932], [2.516, 3.563, 6.941], [-2.534, 3.566, 6.928], [-0.003, 6.229, 8.122], [-1.225, 5.361, 8.153], [1.22, 5.358, 8.164], [-2.558, 2.631, 8.183], [-1.284, 1.825, 8.198], [-0.007, 2.638, 8.197], [2.555, 2.629, 8.217], [1.268, 1.816, 8.223], [-0.064, 4.194, 9.512], [3.509, 3.902, 9.595], [-3.623, 3.809, 9.55], [1.691, 6.404, 11.796], [-0.822, 3.872, 11.808], [3.902, 4.873, 11.938], [-2.661, 5.222, 12.874], [1.515, 3.98, 12.892], [0.359, 0.251, 13.832], [-0.45, 5.086, 14.28], [-1.738, 1.5, 14.7], [-2.445, 3.805, 15.351], [1.299, 3.775, 15.721], [0.496, 1.501, 16.245], [-0.663, 4.891, 17.118], [3.489, 3.646, 17.17]]}, "structure_relaxed_in_r2scan": {"lattice_angstrom": [[5.035, 3.561, 0.0], [-5.035, 3.561, 0.0], [-2.438, -0.723, 30.029]], "species": ["Ga", "Ga", "Ga", "Ga", "Ga", "Ga", "C", "C", "C", "C", "C", "C", "C", "C", "C", "C", "C", "C", "C", "C", "C", "C", "C", "C", "C", "C", "C", "C", "C", "C", "C", "C", "C", "C", "C", "C", "C", "C", "C", "C", "C", "C", "C", "C", "C", "C", "C", "C", "C", "C", "C", "C", "C", "C", "C", "C", "C", "C", "C", "C", "C", "C", "C", "C", "C", "C", "C", "C", "C", "C", "C", "C", "C", "C", "C", "C", "C", "C", "C", "C", "C", "C", "C", "C", "C", "C", "C", "C", "C", "C", "C", "C", "C", "C", "C", "C", "C", "C", "C", "C", "C", "C", "C", "C", "C", "C", "C", "C", "C", "C", "C", "C", "C", "C", "C", "C", "C", "C", "Ga", "Ga", "Ga", "Ga", "Ga", "Ga", "Ga", "Ga", "Ga", "Ga", "Ga", "Ga", "Ga", "Ga", "Ga", "Ga"], "cartesian_positions_angstrom": [[-1.06, 2.329, -11.894], [1.482, 3.26, -11.822], [-0.534, 4.879, -11.913], [-1.787, 2.245, -9.568], [1.56, 2.406, -9.542], [-0.119, 5.6, -9.539], [-0.003, 0.048, -8.218], [-3.757, 4.417, -8.212], [-2.482, 3.6, -8.199], [3.751, 4.412, -8.185], [2.491, 3.587, -8.154], [1.242, 4.415, -8.132], [-1.223, 4.425, -8.161], [0.01, 3.613, -8.084], [-2.512, 2.675, -6.936], [2.513, 2.66, -6.921], [1.258, 5.383, -6.928], [-1.253, 5.367, -6.923], [1.266, 1.763, -6.931], [0.0, 6.251, -6.938], [-1.262, 1.771, -6.928], [0.004, 2.623, -6.92], [1.26, 4.453, -5.672], [2.518, 3.565, -5.658], [-1.258, 4.452, -5.666], [0.002, 3.569, -5.663], [0.003, 0.004, -5.665], [-2.514, 3.561, -5.664], [3.779, 4.446, -5.662], [-3.772, 4.444, -5.665], [1.26, 5.342, -4.407], [-1.26, 1.78, -4.406], [-2.516, 2.668, -4.404], [2.514, 2.668, -4.404], [-0.0, 6.227, -4.406], [1.257, 1.78, -4.406], [-1.261, 5.344, -4.404], [-0.001, 2.668, -4.406], [-2.518, 3.561, -3.147], [1.259, 4.451, -3.147], [0.0, 0.0, -3.147], [-1.259, 4.451, -3.147], [0.0, 3.561, -3.147], [-1.259, 0.89, -3.147], [2.518, 3.561, -3.147], [1.259, 0.89, -3.147], [-1.259, 5.341, -1.888], [-2.518, 2.67, -1.888], [1.259, 1.78, -1.888], [0.0, 6.231, -1.888], [1.259, 5.341, -1.888], [0.0, 2.67, -1.888], [-1.259, 1.78, -1.888], [2.518, 2.67, -1.888], [0.0, 0.0, -0.629], [-1.259, 4.451, -0.629], [2.518, 3.561, -0.629], [1.259, 0.89, -0.629], [-2.518, 3.561, -0.629], [1.259, 4.451, -0.629], [0.0, 3.561, -0.629], [-1.259, 0.89, -0.629], [1.259, 1.78, 0.629], [0.0, 6.231, 0.629], [-1.259, 1.78, 0.629], [2.518, 2.67, 0.629], [-1.259, 5.341, 0.629], [-2.518, 2.67, 0.629], [1.259, 5.341, 0.629], [0.0, 2.67, 0.629], [2.518, 3.561, 1.888], [1.259, 0.89, 1.888], [0.0, 3.561, 1.888], [-1.259, 0.89, 1.888], [0.0, 0.0, 1.888], [-1.259, 4.451, 1.888], [-2.518, 3.561, 1.888], [1.259, 4.451, 1.888], [-1.259, 1.78, 3.147], [2.518, 2.67, 3.147], [1.259, 5.341, 3.147], [0.0, 2.67, 3.147], [1.259, 1.78, 3.147], [0.0, 6.231, 3.147], [-1.259, 5.341, 3.147], [-2.518, 2.67, 3.147], [-0.005, 3.562, 4.405], [-1.262, 4.453, 4.406], [3.775, 4.447, 4.402], [-3.771, 4.45, 4.406], [0.003, 0.006, 4.402], [2.515, 3.568, 4.406], [1.252, 4.449, 4.405], [-2.517, 3.56, 4.409], [-0.001, 2.66, 5.659], [-1.262, 1.78, 5.663], [-1.26, 5.343, 5.666], [1.261, 1.788, 5.663], [2.518, 2.668, 5.667], [-0.002, 6.232, 5.657], [1.252, 5.338, 5.667], [-2.522, 2.655, 5.662], [-0.0, 3.546, 6.919], [-0.005, 0.038, 6.911], [-1.267, 0.894, 6.926], [-1.256, 4.429, 6.928], [1.26, 0.899, 6.921], [1.255, 4.417, 6.924], [2.523, 3.56, 6.941], [-2.527, 3.571, 6.929], [-0.005, 6.224, 8.111], [-1.229, 5.358, 8.149], [1.223, 5.363, 8.144], [-2.552, 2.618, 8.153], [-1.281, 1.835, 8.2], [-0.005, 2.635, 8.186], [2.555, 2.614, 8.217], [1.267, 1.822, 8.198], [-0.039, 4.211, 9.496], [3.442, 3.924, 9.581], [-3.681, 3.805, 9.522], [1.715, 6.421, 11.757], [-0.776, 3.861, 11.789], [3.811, 4.869, 11.898], [-2.618, 5.288, 12.781], [1.46, 4.0, 12.899], [0.357, 0.335, 13.738], [-0.477, 5.102, 14.257], [-1.723, 1.492, 14.699], [-2.547, 3.874, 15.292], [1.282, 3.79, 15.696], [0.403, 1.452, 16.32], [-0.667, 4.944, 17.019], [3.351, 3.636, 17.284]]}}], "notes_on_the_results": {"notes": ["in cells 2 and 3 the thin contact has sheared, changed its structure or lost its order, as most atoms in its middle have left its crystal's sites, and the interface energy includes what that gained"]}, "run_times": ["structure search with the learned potential PET-MAD, 7 runs (134 to 224 atoms): 775 to 1,472 s each on 16 vCPUs (AMD EPYC, Intel Xeon).", "r²SCAN relaxation in our DFT code, 3 runs (134 to 216 atoms): 111 to 660 s each on 16 vCPUs (AMD EPYC).", "r²SCAN single point in our DFT code (192 atoms): 248 s on 16 vCPUs (AMD EPYC).", "r²SCAN single point in our DFT code, 2 runs (134 to 216 atoms): 98 to 131 s each on 16 vCPUs (AMD EPYC).", "structure search with the learned potential PET-MAD (190 atoms): 1,301 s on 16 vCPUs (AMD EPYC).", "r²SCAN relaxation of a contact's cell in our DFT code (190 atoms): 270 s on 16 vCPUs (AMD EPYC).", "r²SCAN single point of a contact's cell in our DFT code (190 atoms): 137 s on 16 vCPUs (Intel Xeon).", "r²SCAN single point of the bulk semiconductor in our DFT code (2 atoms): 4 s on 16 vCPUs (AMD EPYC).", "r²SCAN single points of the bulk references in our DFT code, 2 runs (2 to 4 atoms): 6 to 8 s each on 8 vCPUs (AMD EPYC, Intel Xeon)."]}